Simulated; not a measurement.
{"formula": "Tl3NbS4", "space_group": "I-43m", "property": "second-order optical susceptibility", "method": {"name": "r²SCAN perturbation theory to third order, for the electrons at low frequency with the ions held, on the structure from r²SCAN+rVV10", "program": "The DFT code, with our own scripts for the figures over directions", "known_error": "In our tests on 17 crystals with gaps over 1.5 eV in r²SCAN, a main entry was typically 15% from the one measured with infrared light and at worst 3 times it, in NaNO₂, and small entries were far rougher."}, "notes": ["The response has local fields but no excitons, and keeps r²SCAN's own gap, which is about 2.6 eV on its k-mesh, though a mesh can miss the band edges.", "d is half of χ⁽²⁾, in Voigt's notation with x, y and z along a, b and c. Symmetry, and Kleinman's at low frequency, gives the entries that aren't listed, and all change sign in the inverted crystal.", "A powder's d is Kurtz and Perry's root mean square over orientations, which ignores phase matching. The largest d is a size, without its sign.", "A direction in square brackets is a lattice vector's.", "The tests that give the known error had no compound of Tl.", "The values leave out spin–orbit coupling.", "The remaining notes are on the crystal's structure and ground state.", "The gap in r²SCAN+rVV10 is typically 20 to 30% too narrow, by our tests.", "With spin–orbit coupling a gap in r²SCAN+rVV10 is usually too narrow, so it needn't be nearer the real one than the gap without."], "values": {"powder_d_pm_per_V": 10.1, "largest_d_with_pump_and_harmonic_polarised_alike_pm_per_V": 13.8, "light_polarised_for_that_d": "along [111]", "d_pm_per_V": {"d14": 12.0}, "refractive_index": 2.59, "miller_ratio_pm_per_V": 0.054}, "structure": {"cell": {"a": 7.638}, "sites": [["Tl", "6b", 0, 0.5, 0.5], ["Nb", "2a", 0, 0, 0], ["S", "8c", 0.1726, 0.1726, 0.1726]], "relaxed_in": "r²SCAN+rVV10", "starting_structure": "a calculated one from the Materials Project"}, "ground_state": {"method": "r²SCAN+rVV10", "program": "dft", "energy_above_hull_meV_per_atom": 0, "magnetic_order": "none"}, "notes_on_the_results": {"notes": ["Miller's ratio is the powder's d over the cube of the mean linear susceptibility. The run bounds its own numerical error at 0.02 pm/V in an entry of d."]}, "run_times": {"this_property": ["r²SCAN DFPT Raman tensors and χ⁽²⁾ with their ground state (8 atoms, 4×4×4 k-mesh, 6×6×6 k-mesh for the density and further k-points of its own for the field's response): 26 s on 16 vCPUs (AMD EPYC)."]}}